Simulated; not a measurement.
{"formula": "DyMgSn", "space_group": "I4/mmm", "property": "electric field gradients and quadrupole couplings", "method": {"name": "r²SCAN", "program": "our DFT code", "known_error": "In our tests on 74 crystals, 83 quadrupole couplings of various elements lay typically 10% from the measured ones, and within 25% four times in five, though small ones can be far off."}, "notes": ["The gradients are for atoms at rest. Vzz is the tensor's principal value of largest size. A coupling is the size of eQVzz/h, for the isotope's tabulated quadrupole moment Q (Stone, IAEA, INDC(NDS)-0833, 2021).", "Spin–orbit coupling is left out, which can move the gradients at and beside Sn. In our tests it moved some heavy elements' by next to nothing, and Bi's in Bi₂Se₃ by over half.", "In our tests on five metals of lanthanides with 4f in the core, each relaxed in both codes, our DFT code's and VASP's gradients at atoms other than the lanthanide and Pt differed by up to a quarter, and small ones and their asymmetries by more.", "Any hyperfine field from the 4f moments of Dy is left out.", "The remaining notes are on the crystal's structure and ground state.", "Dy is calculated as trivalent, with its 4f electrons held in the core, so their moment and levels are left out. Its PAW file is pslibrary's, regenerated with an added f projector that was set by agreement with VASP.", "The ground state's values with spin–orbit coupling are our DFT code's without it, plus the changes that VASP finds in r²SCAN, since our DFT code can't add it with our PAW files that hold 4f electrons in the core."], "caution": "Some of these results are doubtful; see the notes after them.", "structure": {"cell": {"a": 4.382, "c": 15.848}, "sites": [["Dy", "4e", 0, 0, 0.1662], ["Mg", "4c", 0, 0.5, 0], ["Sn", "4e", 0, 0, 0.3637]], "relaxed_in": "r²SCAN", "starting_structure": "a calculated one from the Materials Project"}, "values": {"sites": {"Dy": {"Vzz_1e21_V_per_m2": null}, "Mg": {"Vzz_1e21_V_per_m2": 0.47, "asymmetry": 0.3, "Vzz_axis": "at right angles to c", "isotope": "25Mg", "quadrupole_coupling_size_MHz": 2.25, "highest_NQR_line_MHz": 0.664}, "Sn": {"Vzz_1e21_V_per_m2": 6.57, "asymmetry": 0.0}}}, "ground_state": {"method": "r²SCAN", "program": "our DFT code", "energy_above_hull_meV_per_atom": 0, "magnetic_order_without_4f_moments": "none"}, "notes_on_the_results": {"notes": ["In 10²¹ V/m², Vzz comes out as +3.73 (asymmetry 0.00) at Dy. That isn't given as a value, since the 4f electrons are frozen as a round shell, which leaves out their own gradient.", "At Sn, a coarser mesh of k-points may change the gradient by up to a quarter, or by 0.04 × 10²¹ V/m² where it is small.", "The remaining notes are on the crystal's structure and ground state.", "Learned potentials relaxed some other structures of this formula and put them higher, and DFT didn't calculate them, so one may still be lower."]}, "run_times": {"this_property": ["Our DFT code, r²SCAN single point with electric field gradients (6 atoms, 2,700 k-points): 8 s on 16 vCPUs (AMD EPYC).", "Our DFT code, r²SCAN single point with electric field gradients (6 atoms, 1,600 k-points): 13 s on 4 vCPUs (AMD EPYC).", "Together these used 3.0 vCPU-minutes."]}}